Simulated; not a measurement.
{"formula": "VCoNiAl", "space_group": "F-43m", "property": "Bader charges", "method": {"name": "r²SCAN, with Bader's analysis of the density", "program": "our DFT code", "known_error": "In our tests on over 100 crystals, our DFT code's and VASP's mean charges of an element differed by 0.01 e in the median, and by about 0.3 e at most, in perchlorates, where our DFT code's match a calculation with all the electrons."}, "notes": ["A Bader charge is not an oxidation state: in a salt it's usually smaller, and in an alloy it also counts how the atoms share the space.", "Our own script averages the atoms' charges, and gives any maximum of the density on a bond between two like atoms of a non-metal or metalloid to those atoms.", "Electrons between the atoms, as in an electride, count as an atom's unless the density has a maximum there.", "The remaining notes are on the crystal's structure and ground state.", "r²SCAN puts the magnetic metals Cr, Fe and Co too low in energy beside many of their compounds, so one that has been made can seem unstable, most of all where that element is among its competing phases.", "r²SCAN can give a metal moments that are too large, or that the real one lacks, and can choose the wrong order."], "structure": {"cell": {"a": 5.765}, "sites": [["V", "4a", 0, 0, 0], ["Co", "4c", 0.25, 0.25, 0.25], ["Ni", "4d", 0.75, 0.75, 0.75], ["Al", "4b", 0.5, 0.5, 0.5]], "relaxed_in": "r²SCAN", "starting_structure": "a calculated one from the Alexandria database"}, "values": {"mean_charges_e": {"V": 1.0, "Co": -1.3, "Ni": -1.48, "Al": 1.78}, "mean_basin_volumes_Å3": {"V": 9.9, "Co": 15.8, "Ni": 16.1, "Al": 6.1}}, "ground_state": {"method": "r²SCAN", "program": "our DFT code", "energy_above_hull_meV_per_atom": 33, "magnetic_order": "ferromagnetic"}, "run_times": {"this_property": ["Our DFT code, r²SCAN single point with Bader charges (4 atoms, 16×16×16 k-mesh, spin-polarised): 41 s on 4 vCPUs (AMD EPYC)."]}}